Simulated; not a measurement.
{"subject": "Segregation of Ge to the coincidence interface of Cu(111) with Ru(0001)", "series": ["Guests at the coincidence interface of Cu(111) with Ru(0001), in which the guest changes", "Ge at the interfaces of Cu (fcc), in which the other material or the faces that meet changes"], "method": "Plane-wave PAW r²SCAN, at a cutoff of 450 eV, with no spin–orbit coupling, zero-point energy or entropy. The periodic cell has 139 sites and one guest for every 0.72 nm² of the interface, 9.1 Å from its images. Its size is fixed, and its second interface, whose atoms are held, is 14.7 Å away across the Cu. The learned potential PET-MAD proposed forms at the interface from 25 starts. r²SCAN relaxed 7 of those forms, mostly the likeliest to be lowest. The perfect crystal, in a cell of 108 sites, was searched likewise. The starts had the guest both on sites and in holes, and an atom that it replaces goes to the perfect crystal. A guest beside a vacancy wasn't tried, and a large one may lie lower there. Nor was it tried on the sites of the Ru or inside that, where it may lie lower. Relaxations ran to 0.015 eV/Å, looser than the program's default, on 6 k-points with a Gaussian smearing of 0.25 eV. Each energy is a single point on 35 k-points, at a smearing of 0.15 eV, with a search for lower electronic states, extrapolated to no smearing. In those the program solves a few k-points and interpolates to the rest, which isn't its default, and the search's trials take a coarser mesh. The other cells' meshes are about as dense. The other methods are such single points on r²SCAN's lowest structures, scaled to their own volume of Cu: PBEsol (360 eV, lengths × 0.9964) and RPBE (360 eV, lengths × 1.0269). Neighbours are an element's atoms up to 1.25 times as far as its nearest. A segregation energy is a form's energy less that of the guest's lowest form in the perfect crystal, so a negative one means that the interface binds it. Whether the guest would dissolve or precipitate isn't tested.", "known_errors": "In our tests on 6 cases at interfaces, twice the area moved the lowest segregation energy by 0.04 eV on average (8% of the mean size, and at most 0.11 eV), and the change in the work of separation by 0.07 eV on average (8% of the mean size, and at most 0.18 eV). Harder searches on other potentials found a form over 0.05 eV lower, in the bulk or at the interface, in none of 20 random cases, and on the faces in 4 of 20. None of those tests had a compound wire or SiO2. ", "lab_check": "Too few measurements could be compared to pass or fail our segregation energies at interfaces. Against the only one, a loosely measured enthalpy at Al's interface with Al₂O₃, r²SCAN bound the guest too weakly, by 57% of the measured size.", "clean_interface": {"method": "r²SCAN", "surface_cells_of_wire_and_partner": [13, 12], "angle_between_their_shortest_lattice_vectors_deg": 16.1, "wire_strain_percent": 0, "partner_principal_strains_percent": [-2.7, -2.7], "wire_thickness_A": 14.7, "partner_thickness_A": 8.7, "wire_atoms_in_a_full_layer": 13, "wire_atoms_added_at_the_interface": 0, "wires_outer_layers": [{"atoms": 13, "spacing_from_the_partners_first_layer_A": 2.29}], "pairs_across_the_interface": {"Cu-Ru": {"shortest_A": 2.47, "within_3.34_A": {"pairs_per_nm2": 58.4, "mean_A": 2.85}}}, "work_of_separation_J_m2": 3.27, "work_of_parting_one_layer_within_the_wire_J_m2": 3.22, "found_by": "learned potentials' searches over translations and the number of the wire's atoms, with the lowest forms relaxed in r²SCAN. The orientation and termination were chosen, and the interface was kept sharp."}, "in_the_perfect_crystal": [{"form": "in place of Cu", "r²SCAN": {"site_without_the_guest": {"neighbours": "12 Cu at a mean 2.53 Å", "Voronoi_volume_A3": 11.4}, "guest_to_neighbours_A": {"Cu": [2.55, 2.55, 2.55, 2.55, 2.55, 2.55, 2.55, 2.55, 2.55, 2.55, 2.55, 2.55]}, "guest_Voronoi_volume_A3": 11.8, "largest_move_of_the_host_A": 0.03, "guest_Bader_charge_e": -0.03}}], "at_the_interface": [{"form": "in place of Cu, 1.1 Å from the plane", "such_places_per_nm2": 4.17, "r²SCAN": {"site_without_the_guest": {"neighbours": "9 Cu at a mean 2.54 Å and 3 Ru at a mean 2.81 Å", "Voronoi_volume_A3": 12.2}, "guest_to_neighbours_A": {"Cu": [2.42, 2.44, 2.53, 2.56, 2.62, 2.62, 2.64, 2.64, 2.69], "Ru": [2.51, 2.62]}, "guest_Voronoi_volume_A3": 12.4, "largest_move_of_the_host_A": 0.12, "guest_Bader_charge_e": 0.03, "segregation_energy_eV": -0.42}}, {"form": "in place of Cu, 1.1 Å from the plane", "such_places_per_nm2": 4.17, "r²SCAN": {"site_without_the_guest": {"neighbours": "9 Cu at a mean 2.54 Å and 3 Ru at a mean 2.73 Å", "Voronoi_volume_A3": 12.2}, "guest_to_neighbours_A": {"Cu": [2.41, 2.55, 2.56, 2.59, 2.6, 2.61, 2.63, 2.63, 2.66], "Ru": [2.51, 2.68, 2.84]}, "guest_Voronoi_volume_A3": 12.5, "largest_move_of_the_host_A": 0.11, "guest_Bader_charge_e": 0.02, "segregation_energy_eV": -0.41}}, {"form": "in place of Cu, 1.1 Å from the plane", "such_places_per_nm2": 4.17, "r²SCAN": {"site_without_the_guest": {"neighbours": "9 Cu at a mean 2.53 Å and 3 Ru at a mean 2.80 Å", "Voronoi_volume_A3": 12.2}, "guest_to_neighbours_A": {"Cu": [2.45, 2.45, 2.48, 2.53, 2.56, 2.64, 2.67, 2.68, 2.69], "Ru": [2.46, 2.74]}, "guest_Voronoi_volume_A3": 12.4, "largest_move_of_the_host_A": 0.13, "guest_Bader_charge_e": 0.04, "segregation_energy_eV": -0.39}}, {"form": "in place of Cu, 1.1 Å from the plane", "such_places_per_nm2": 1.39, "r²SCAN": {"site_without_the_guest": {"neighbours": "9 Cu at a mean 2.54 Å and 3 Ru at a mean 2.68 Å", "Voronoi_volume_A3": 12.0}, "guest_to_neighbours_A": {"Cu": [2.48, 2.5, 2.5, 2.62, 2.63, 2.63, 2.63, 2.63, 2.63], "Ru": [2.62, 2.63, 2.65]}, "guest_Voronoi_volume_A3": 12.3, "largest_move_of_the_host_A": 0.07, "guest_Bader_charge_e": 0.0, "segregation_energy_eV": -0.38}}, {"form": "in place of Cu, 1.2 Å from the plane (the roomiest site)", "such_places_per_nm2": 4.17, "r²SCAN": {"site_without_the_guest": {"neighbours": "9 Cu at a mean 2.52 Å and 1 Ru at a mean 2.47 Å", "Voronoi_volume_A3": 12.2}, "guest_to_neighbours_A": {"Ru": [2.43], "Cu": [2.43, 2.46, 2.51, 2.54, 2.55, 2.56, 2.64, 2.65, 2.68]}, "guest_Voronoi_volume_A3": 12.5, "largest_move_of_the_host_A": 0.19, "guest_Bader_charge_e": 0.06, "segregation_energy_eV": -0.34}}, {"form": "in place of Cu, 3.2 Å from the plane", "such_places_per_nm2": 4.17, "r²SCAN": {"site_without_the_guest": {"neighbours": "12 Cu at a mean 2.53 Å", "Voronoi_volume_A3": 11.4}, "guest_to_neighbours_A": {"Cu": [2.52, 2.53, 2.53, 2.54, 2.54, 2.54, 2.54, 2.56, 2.57, 2.57, 2.59, 2.6]}, "guest_Voronoi_volume_A3": 11.7, "largest_move_of_the_host_A": 0.06, "guest_Bader_charge_e": -0.04, "segregation_energy_eV": -0.04}}, {"form": "in place of Cu, 3.3 Å from the plane (the tightest site)", "such_places_per_nm2": 1.39, "r²SCAN": {"site_without_the_guest": {"neighbours": "12 Cu at a mean 2.52 Å", "Voronoi_volume_A3": 11.3}, "guest_to_neighbours_A": {"Cu": [2.52, 2.52, 2.52, 2.53, 2.53, 2.54, 2.54, 2.54, 2.55, 2.58, 2.58, 2.59]}, "guest_Voronoi_volume_A3": 11.6, "largest_move_of_the_host_A": 0.07, "guest_Bader_charge_e": -0.03, "segregation_energy_eV": 0.02}}], "lowest_form": {"segregation_energy_eV": {"r²SCAN": -0.42, "PBEsol": -0.41, "RPBE": -0.44}, "agreement": "The methods agree on the sign. In r²SCAN, PBEsol and RPBE the interface binds the guest. They span 0.03 eV, or 7% of the largest."}, "cohesion": {"method": "The cell is parted between its two materials by 13 Å of vacuum, with a dipole correction, and relaxed. The change in the work of separation is the guest's energy on the faces less that in its lowest form at the interface (Rice and Wang's measure), so a positive one strengthens it and a negative one embrittles it. This is ideal brittle parting, with no plasticity, and it matters only as far as the guest gathers there. r²SCAN relaxed 3 of the potential's forms on the faces. The two materials stay joined at the cell's second interface.", "lab_check": "This sort missed its lab check, of the sign of a guest's effect on adhesion. With the guest in the lowest form that counted on either face, r²SCAN (in some cases r²SCAN+rVV10) had the right sign in 12 of 13 cases where it lowers a measured adhesion, and in 6 of 11 where it raises one (3 of 11 before we found values on oxides' faces unsound, and stopped counting them). With the guest kept on the wire's face those were 9 of 13 and 9 of 11. Most of the measurements are loose, and a bare face can be far more reactive than a real one.", "doubts": ["Some of these results are doubtful; see the notes after them."], "with_the_guest_on_the_face_of_the_wire": {"form": "in place of Cu, 0.2 Å beyond the outermost plane of the face of Cu", "r²SCAN": {"site_without_the_guest": {"neighbours": "9 Cu at a mean 2.52 Å"}, "guest_to_neighbours_A": {"Cu": [2.53, 2.54, 2.54, 2.54, 2.54, 2.54, 2.68, 2.69, 2.69]}, "largest_move_of_the_host_A": 0.04, "guest_Bader_charge_e": -0.1, "change_in_work_function_eV": -0.03, "segregation_energy_eV": -0.83}, "change_in_work_of_separation_eV_per_guest": {"r²SCAN": -0.41, "PBEsol": -0.35, "RPBE": -0.19}, "at_this_coverage": {"r²SCAN": {"J_m2": -0.09, "percent_of_the_clean_work": -2.8}}, "agreement": "The methods agree on the sign. In r²SCAN, PBEsol and RPBE it lowers the work of this parting, which isn't the easiest. They span 0.22 eV, or 54% of the largest."}, "with_the_guest_on_the_face_of_the_other_material": {"form": "added, 1.9 Å beyond the outermost plane of the face of Ru", "r²SCAN": {"guest_to_neighbours_A": {"Ru": [2.46, 2.47, 2.47]}, "largest_move_of_the_host_A": 0.09, "guest_Bader_charge_e": 0.19, "change_in_work_function_eV": -0.06, "segregation_energy_eV": -0.94}, "change_in_work_of_separation_eV_per_guest": {"r²SCAN": -0.52, "PBEsol": -0.4, "RPBE": -0.55}, "at_this_coverage": {"r²SCAN": {"J_m2": -0.12, "percent_of_the_clean_work": -3.5}}, "agreement": "The methods agree on the sign. In r²SCAN, PBEsol and RPBE it lowers the work of separation of the interface. They span 0.15 eV, or 27% of the largest."}, "notes_on_the_results": {"doubts": ["The clean Cu parts more easily within itself, so this isn't where the joint would break, and its own atoms may also gain by staying on the other face."]}}, "structure": {"about": "The lowest form at the interface, relaxed in r²SCAN, in Å, from the guest outwards. The interface is normal to z.", "cell": [[8.849, 2.189, 0.0], [-6.32, 6.568, 0.0], [0.0, 0.0, 23.36]], "atoms": "Ge 0.00 0.00 0.00; Cu -1.29 -2.05 -0.05; Cu 1.17 2.14 -0.09; Ru -0.30 1.20 2.18; Cu 1.29 -2.17 -0.05; Cu -0.02 -1.39 -2.15; Cu -1.30 0.81 -2.13; Cu 1.24 0.78 -2.17; Ru 0.31 -1.38 2.21; Cu -1.33 2.28 -0.03; Cu 2.64 -0.03 -0.17; Cu -2.68 0.19 -0.09; Ru 2.22 0.48 2.22; Ru -2.21 -0.70 2.22; Cu -2.55 -1.35 -2.19; Cu 2.52 -1.44 -2.19; Cu -0.06 3.02 -2.14; Ru -2.81 1.89 2.20; Ru 1.62 3.03 2.21; Ru 2.83 -2.11 2.21; Ru -1.57 -3.24 2.21; Cu -1.32 -3.55 -2.14; Cu 1.19 -3.59 -2.14; Ru 0.74 0.08 4.32; Ru -0.95 3.71 2.19; Cu 3.88 -2.12 -0.08; Cu 2.43 3.00 -2.19; Cu 1.22 -0.66 -4.22; Cu 3.76 0.80 -2.23; Cu -1.30 -0.65 -4.22; Cu -2.58 2.97 -2.12; Cu -0.05 1.54 -4.21; Cu -3.86 0.81 -2.18; Cu -3.92 2.28 -0.07; Ru -1.78 0.80 4.32; Ru -1.14 -1.75 4.35; Ru 0.12 2.64 4.32; Cu -0.06 -2.84 -4.21; Cu 5.10 0.18 -0.18; Cu 2.47 1.54 -4.25; Cu -2.57 1.53 -4.21; Ru 1.37 -2.48 4.34; Ru -4.69 0.07 2.22; Ru 4.73 -0.33 2.22; Cu -5.23 0.06 -0.20; Ru 2.64 1.91 4.30; Ru 3.26 -0.66 4.30; Cu 5.02 -1.37 -2.17; Cu 2.47 -2.87 -4.22; Cu 3.74 -0.66 -4.25; Cu -2.59 -2.84 -4.23; Ru -3.67 -1.02 4.30; Cu 1.19 3.74 -4.22; Cu -3.84 -0.65 -4.25; Cu -1.33 3.72 -4.21; Ru -2.42 3.36 4.32; Cu -0.06 0.09 -6.29; Ru -4.31 1.54 4.32; Ru -5.33 2.64 2.21; Ru -0.30 1.17 6.48; Ru 0.34 -1.38 6.50; Cu 6.32 -2.09 -0.06; Cu 1.20 -2.12 -6.27; Cu -1.33 -2.11 -6.27; Cu 2.46 0.08 -6.30; Cu 1.19 2.28 -6.29; Cu -2.58 0.08 -6.29; Cu -1.33 2.26 -6.28; Cu -5.12 1.53 -4.23; Cu -6.44 2.23 -0.06; Ru 2.23 0.45 6.46; Ru -2.20 -0.65 6.48; Ru 1.59 3.00 6.48; Ru -2.84 1.90 6.48; Ru 5.81 -1.38 4.32; Ru 2.86 -2.11 6.48; Ru -1.57 -3.20 6.50; Ru -0.94 3.73 6.48; Cu 3.72 -2.12 -6.29; Cu -3.85 2.25 -6.28; Ru -4.73 0.07 6.46; Ru 4.75 -0.28 6.46; Cu 4.99 0.07 -6.30; Cu -5.12 0.07 -6.30; Ru -6.83 2.28 4.34; Cu -0.07 -1.37 -8.33; Cu 1.19 0.83 -8.35; Cu -1.33 0.81 -8.36; Ru 0.78 0.07 8.59; Cu 2.44 -1.38 -8.35; Ru -1.12 -1.70 8.58; Ru -1.76 0.82 8.61; Ru -5.36 2.62 6.50; Cu -2.60 -1.39 -8.35; Cu -0.08 3.00 -8.36; Ru 0.09 2.65 8.61; Ru 1.41 -2.51 8.58; Cu 6.24 -2.11 -6.28; Cu 1.19 -3.58 -8.33; Cu -1.35 -3.57 -8.32; Ru 2.62 1.89 8.59; Cu 3.72 0.81 -8.36; Cu 2.46 3.00 -8.35; Ru 3.30 -0.67 8.59; Cu -3.85 0.79 -8.35; Cu -6.39 2.27 -6.28; Cu -2.61 2.99 -8.36; Ru -3.68 -0.98 8.59; Ru -2.41 3.34 8.61; Ru -4.34 1.51 8.59; Cu 4.96 -1.39 -8.35; Ru 5.80 -1.34 8.59; Cu 1.16 -0.60 -10.39; Cu -1.36 -0.67 -10.40; Cu -0.08 1.56 -10.44; Cu -0.09 -2.84 -10.34; Cu 2.46 1.56 -10.43; Cu -2.60 1.53 -10.44; Cu -0.23 0.08 10.88; Cu 2.43 -2.82 -10.40; Cu 3.68 -0.64 -10.43; Cu -2.65 -2.88 -10.38; Cu 2.38 0.13 10.84; Cu 1.20 3.73 -10.40; Cu -1.36 2.27 10.82; Cu -3.87 -0.68 -10.43; Cu 1.24 2.26 10.86; Cu -1.37 3.72 -10.44; Cu -2.67 0.03 10.86; Cu 1.09 -2.00 10.98; Ru -6.89 2.27 8.58; Cu -1.41 -2.23 10.98; Cu 3.68 -2.04 10.86; Cu -5.09 1.53 -10.39; Cu -3.82 2.39 10.88; Cu 4.95 0.01 10.84; Cu -5.08 0.10 10.84; Cu 6.30 -2.22 10.88; Cu -6.28 2.28 10.98"}, "run_times": ["relaxations with the learned potential PET-MAD, which propose the guest's sites, 3 runs (108 to 139 atoms): 111 to 174 s each on 16 vCPUs (AMD EPYC, Intel Xeon).", "r²SCAN relaxation, 14 runs (108 to 139 atoms): 84 to 1,094 s each on 8 vCPUs (AMD EPYC, Intel Xeon).", "r²SCAN single point, with a search for lower electronic states, in the DFT code, 9 runs (108 to 139 atoms): 354 to 3,450 s each on 16 vCPUs (AMD EPYC, Intel Xeon).", "r²SCAN single point, with a search for lower electronic states, in the DFT code (108 atoms): 36 s on one H200.", "PBEsol stresses of the perfect crystal, for its lattice, in the DFT code (1 atoms): 4 s on 16 vCPUs (AMD EPYC).", "PBEsol single point, with a search for lower electronic states, in the DFT code, 2 runs (108 atoms): 317 to 319 s each on 8 vCPUs (AMD EPYC).", "RPBE stresses of the perfect crystal, for its lattice, in the DFT code (1 atoms): 5 s on 16 vCPUs (AMD EPYC).", "RPBE single point, with a search for lower electronic states, in the DFT code, 2 runs (108 atoms): 344 to 466 s each on 8 vCPUs (AMD EPYC).", "PBEsol single point, with a search for lower electronic states, in the DFT code, 4 runs (139 to 140 atoms): 26 to 38 s each on one H100.", "RPBE single point, with a search for lower electronic states, in the DFT code, 3 runs (139 to 140 atoms): 26 to 40 s each on one H100.", "RPBE single point, with a search for lower electronic states, in the DFT code, 2 runs (139 atoms): 28 to 43 s each on one H200.", "r²SCAN relaxation, 4 runs (139 to 140 atoms): 14 to 19 s each on one H100.", "r²SCAN single point, with a search for lower electronic states, in the DFT code, 3 runs (139 to 140 atoms): 78 to 84 s each on one H100.", "PBEsol single point, with a search for lower electronic states, in the DFT code (139 atoms): 40 s on one H200."]}